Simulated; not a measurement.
{"formula": "Ag2Zn2TeO6", "space_group": "C2/m", "property": "electronic permittivity and Born charges", "method": {"name": "HSE06 perturbation theory, with the ions held, on the structure from r²SCAN", "program": "dft", "known_error": "In our tests of HSE06 on 19 crystals without moments, the electronic permittivity was typically 2% from the measured one, and at worst 35% too low."}, "notes": ["The indices and the reflectance, at normal incidence, hold well below the gap and above the vibrations, and the polarisability is by Clausius and Mossotti's relation. A single permittivity is a mean over directions, and the single index and the reflectance follow from the mean electronic permittivity. The principal indices are listed lowest first, and the birefringence is their spread.", "Tensors have x along a and y in the plane of a and b, and a Born tensor is that of the atom at its site's listed position, with a row for each direction of the field. An element's sites are numbered in the structure's order.", "The structure's stability wasn't tested in HSE06.", "The values leave out spin–orbit coupling.", "The remaining notes are on the crystal's structure and ground state.", "r²SCAN puts Cu's and Ag's filled d levels too high, so such a compound's gap is typically 0.8 to 1.5 eV too narrow, and can close."], "caution": "Some of these results are doubtful; see the notes after them.", "values": {"electronic_permittivity": 3.72, "refractive_index": 1.93, "principal_refractive_indices": [1.903, 1.933, 1.952], "birefringence": 0.05, "reflectance_below_the_gap": 0.101, "electronic_polarisability_Å3_per_formula_unit": 17.4, "electronic_permittivity_tensor": [[3.7, 0, -0.05], [0, 3.81, 0], [-0.05, 0, 3.65]], "born_charges_e": [{"site": "Ag", "mean": 1.1, "tensor": [[0.68, 0, -0.01], [0, 0.72, 0], [0.12, 0, 1.9]]}, {"site": "Zn", "mean": 2.25, "tensor": [[2.69, 0, -0.03], [0, 2.59, 0], [0.14, 0, 1.46]]}, {"site": "Te", "mean": 4.71, "tensor": [[4.7, 0, -0.12], [0, 5.43, 0], [-0.94, 0, 4.0]]}, {"site": "O1", "mean": -1.84, "tensor": [[-2.31, 0, 0.15], [0, -1.84, 0], [-0.02, 0, -1.37]]}, {"site": "O2", "mean": -1.93, "tensor": [[-1.71, -0.3, -0.02], [-0.25, -2.09, 0.23], [0.11, 0.26, -2.0]]}]}, "structure": {"cell": {"a": 5.334, "b": 9.18, "c": 6.292, "beta": 96.48}, "sites": [["Ag", "4g", 0, 0.1637, 0], ["Zn", "4h", 0, 0.3376, 0.5], ["Te", "2c", 0, 0, 0.5], ["O", "4i", 0.3253, 0, 0.661], ["O", "8j", 0.1267, 0.1571, 0.3302]], "relaxed_in": "r²SCAN", "starting_structure": "a calculated one from the Alexandria database"}, "ground_state": {"method": "r²SCAN", "program": "dft", "energy_above_hull_meV_per_atom": 30, "magnetic_order": "none"}, "notes_on_the_results": {"notes": ["Where the gap without exact exchange is narrow or closed, as it is here, HSE06's electronic permittivity can be far off."]}, "run_times": {"this_property": ["HSE06 single point (11 atoms, 60 k-points): 18 s on 16 vCPUs (AMD EPYC).", "HSE06 DFPT permittivity and Born charges with their ground state (11 atoms, 60 k-points, further k-points of its own for the field's response): 91 s on 16 vCPUs (AMD EPYC).", "Together these used 29 vCPU-minutes."]}}